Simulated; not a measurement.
{"material": "amorphous Fe₃₉Co₃₄B₂₇", "nominal_atomic_percent": {"B": 27.0, "Co": 34.0, "Fe": 39.0}, "how_its_cells_were_made": "The learned potential PET-OMat-S 1.0 cooled 4 melts of about 100 atoms (starting temperature 2500 to 2800 K) at 70 to 78 K/ps, with its pressure corrected to DFT's, to 45% of their starting temperature, and then to 300 K in a few ps. VASP, in r²SCAN at one k-point, with collinear spin from a ferromagnetic start, then relaxed each glass's atoms and volume at 0 K. So fast a quench leaves more disorder than a real glass has, and the composition may really crystallise or unmix.", "cell": "Number 3 of 4. One cell's values scatter about the glass's.", "atoms_in_the_cell": {"B": 27, "Co": 33, "Fe": 38}, "structure": {"method": "A learned potential's quench, relaxed in r²SCAN by VASP.", "cubic_cell_side_angstrom": 9.826, "positions_angstrom": {"B": [[1.73, 7.81, 9.78], [2.58, 5.84, 5.21], [6.97, 2.34, 6.77], [6.37, 9.3, 3.86], [6.34, 8.6, 7.88], [6.53, 1.11, 9.77], [3.93, 0.09, 1.01], [0.08, 6.68, 7.05], [4.96, 0.52, 3.93], [5.85, 4.45, 2.36], [9.63, 4.93, 7.74], [1.41, 8.19, 3.5], [7.37, 5.46, 5.52], [0.67, 0.7, 0.85], [7.97, 8.62, 3.87], [9.4, 3.29, 8.39], [2.14, 2.91, 2.65], [0.2, 1.65, 4.88], [1.49, 4.42, 5.19], [5.72, 7.62, 6.58], [4.01, 3.17, 4.23], [4.58, 5.17, 8.15], [9.2, 7.31, 1.15], [2.99, 8.75, 6.1], [5.56, 7.36, 0.81], [7.33, 5.01, 1.57], [6.51, 5.35, 8.37]], "Co": [[4.79, 8.84, 5.26], [8.43, 6.84, 2.9], [7.3, 8.64, 1.81], [1.45, 3.83, 8.77], [7.5, 6.82, 0.2], [5.64, 3.37, 8.13], [2.97, 2.05, 7.86], [9.35, 5.2, 1.59], [7.87, 9.53, 8.75], [5.67, 9.17, 9.78], [2.13, 2.47, 4.67], [3.25, 7.21, 3.87], [7.46, 4.8, 3.68], [9.38, 5.06, 5.66], [3.68, 3.82, 9.45], [2.67, 4.62, 3.61], [2.13, 9.32, 1.79], [0.03, 8.82, 0.01], [7.87, 6.67, 7.43], [3.7, 6.87, 6.5], [1.61, 5.51, 6.94], [6.46, 7.15, 4.63], [4.09, 3.53, 1.9], [6.36, 1.14, 5.3], [5.73, 5.6, 6.58], [8.05, 0.86, 3.62], [4.51, 1.58, 9.69], [2.25, 2.06, 0.73], [9.74, 2.84, 0.65], [1.4, 7.66, 5.53], [8.07, 2.96, 2.3], [6.13, 6.49, 2.42], [6.34, 2.99, 0.78]], "Fe": [[8.38, 0.91, 1.05], [0.74, 6.06, 3.77], [7.8, 2.17, 8.7], [0.25, 3.65, 3.52], [4.01, 1.44, 5.73], [3.65, 7.96, 0.29], [3.58, 1.38, 2.72], [0.37, 1.29, 8.62], [3.48, 4.04, 6.44], [1.59, 0.51, 6.52], [9.52, 8.72, 7.29], [5.89, 0.88, 7.66], [5.91, 0.81, 1.93], [8.14, 2.93, 4.97], [1.75, 4.51, 1.27], [5.86, 2.6, 3.44], [8.83, 7.23, 5.19], [9.64, 8.97, 2.45], [4.1, 9.2, 7.73], [2.83, 5.98, 9.08], [5.54, 5.19, 0.33], [9.77, 9.43, 4.77], [8.72, 1.17, 6.53], [2.63, 9.68, 4.29], [7.79, 4.11, 7.14], [4.69, 8.61, 2.56], [5.78, 3.5, 5.58], [8.11, 4.55, 9.48], [5.27, 7.06, 8.55], [3.83, 6.03, 1.84], [0.69, 3.0, 6.55], [0.27, 6.35, 9.22], [0.71, 1.39, 2.81], [1.87, 7.93, 7.81], [2.33, 0.05, 9.24], [7.34, 9.0, 6.08], [1.47, 6.96, 1.71], [4.87, 5.26, 4.25]]}}, "density": {"method": "The volume that VASP's r²SCAN gave after the learned potential's quench.", "known_error": "Against 31 measured amorphous metals it was 3% high on average, and its root-mean-square error in a change was 9%.", "g_per_cm3": 7.63}}